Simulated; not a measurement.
{"material": "amorphous Al₀.₆Y₀.₄O₁.₅ on Si", "family": "amorphous insulators on silicon, germanium and other cubic channels", "design": {"channel": "Si", "host": "Al", "guest": "Y", "share": 0.4, "nitrogen": 0}, "what": "one cell of amorphous Al₀.₆Y₀.₄O₁.₅", "formula": "Al26Y18O66", "method": "Quenched from the melt with the learned potential PET-MAD, which also gave the vibrations, and relaxed with its cell in r²SCAN (our DFT code). The gap with vibrations is from one snapshot, so its difference from the gap at rest is noisy. A gap is at Γ. It passes over one filled level for every 20 anions, and up to as many empty ones that are spread over fewer than ten atoms. The optical permittivity is from r²SCAN in VASP.", "check_against_measurements": {"summary": "This method failed its check, against internal photoemission from one group on 12 channels and photoemission from seven groups on silicon. Between channels, a change in the insulator's conduction edge over the channel's valence edge was 0.68 eV off (root mean square), where 0.5 was allowed and predicting no change gives 0.70. A change of insulator was 0.69 eV off for electrons, against 0.64, and 0.87 for holes, against 0.92. Without silica, both were about twice as far off as predicting no change. Against internal photoemission, the conduction edges of insulators other than silica lay 0.5 eV too low on silicon, on average, and 0.5 eV too high on germanium. Barriers for holes were 0.7 eV too high on average, and Al₂O₃'s and HfO₂'s on silicon 0.9 to 2.3 eV too high. Nine of the alloy channels weren't compared, SiGe among them. The channel's gap, which the barrier for electrons subtracts, is unchecked, as are the density, the permittivity and the bonds.", "properties": {}}, "caveats": ["By our own rule, a cell is partly crystallised if its cations' strongest Bragg peak is over half a perfect crystal's. Glassy ones have 0.15 to 0.4 of it, and some lie between.", "The hybrid's gaps of these glasses can miss those of real films by about 2 eV either way. Silica's is 9.9 eV against a measured 8.9 (Afanas'ev and Stesmans, 2000)."], "quench_ps": 13.8, "partly_crystallised": false, "density_g_cm3": 3.775, "optical_permittivity_zz": 3.09, "gap_ev": {"r2scan": 4.247, "hse06": 5.28, "dielectric_dependent_pbe0": 6.718, "dielectric_dependent_pbe0_with_vibrations": 6.504}, "cations": {"Al": {"anions_around": 4.038, "median_bond_angstrom": 1.763}, "Y": {"anions_around": 6.167, "median_bond_angstrom": 2.292}}, "largest_force_left_ev_angstrom": 0.062, "structure_from_learned_potential": {"lattice_angstrom": [[11.363, 0.0, 0.0], [0.0, 11.363, 0.0], [0.0, 0.0, 11.363]], "sites_fractional": [["O", 0.7525, 0.1115, 0.2846], ["Al", 0.6975, 0.3602, 0.409], ["O", 0.5986, 0.561, 0.7443], ["O", 0.7031, 0.412, 0.8883], ["Al", 0.0932, 0.79, 0.0108], ["O", 0.8708, 0.5828, 0.8719], ["Al", 0.8305, 0.7227, 0.5005], ["O", 0.0857, 0.2411, 0.5592], ["O", 0.398, 0.4172, 0.6371], ["Al", 0.3242, 0.9181, 0.4784], ["O", 0.2453, 0.0517, 0.4708], ["Y", 0.9558, 0.7458, 0.229], ["O", 0.7786, 0.2674, 0.4984], ["Y", 0.3045, 0.2791, 0.0295], ["O", 0.1443, 0.7802, 0.1558], ["O", 0.9689, 0.8038, 0.8005], ["O", 0.8487, 0.2177, 0.7922], ["Y", 0.3637, 0.0151, 0.2099], ["Al", 0.2747, 0.5829, 0.9689], ["O", 0.2261, 0.4126, 0.426], ["O", 0.1829, 0.0814, 0.1904], ["Al", 0.0603, 0.1125, 0.2937], ["Al", 0.591, 0.3275, 0.9511], ["O", 0.4442, 0.3389, 0.9044], ["Y", 0.247, 0.5063, 0.2361], ["O", 0.6563, 0.1878, 0.9371], ["O", 0.7359, 0.9831, 0.0826], ["O", 0.3519, 0.6179, 0.0992], ["Al", 0.8711, 0.6921, 0.7657], ["Al", 0.7078, 0.1585, 0.7922], ["O", 0.9403, 0.4101, 0.6858], ["O", 0.9477, 0.0748, 0.4206], ["Y", 0.5605, 0.6397, 0.4468], ["O", 0.5109, 0.804, 0.7974], ["O", 0.2113, 0.4496, 0.0274], ["Y", 0.5567, 0.0262, 0.9702], ["O", 0.4628, 0.1605, 0.1051], ["Y", 0.096, 0.8223, 0.6568], ["O", 0.3268, 0.8681, 0.327], ["Al", 0.9854, 0.5245, 0.5971], ["O", 0.1737, 0.1595, 0.9649], ["Al", 0.4482, 0.5341, 0.7188], ["Al", 0.1753, 0.1184, 0.5885], ["O", 0.971, 0.0575, 0.1777], ["O", 0.8252, 0.2493, 0.0945], ["O", 0.7958, 0.4097, 0.2971], ["O", 0.3665, 0.3431, 0.2155], ["Y", 0.5118, 0.7115, 0.1178], ["Al", 0.6145, 0.6927, 0.8257], ["O", 0.9367, 0.7809, 0.0425], ["O", 0.1044, 0.6135, 0.6279], ["O", 0.6849, 0.7623, 0.5295], ["O", 0.5742, 0.3038, 0.3345], ["Al", 0.7485, 0.5423, 0.955], ["Y", 0.4282, 0.2363, 0.7243], ["O", 0.6354, 0.6497, 0.9738], ["O", 0.5076, 0.042, 0.3288], ["O", 0.4082, 0.5491, 0.3814], ["O", 0.8173, 0.5022, 0.0841], ["O", 0.1392, 0.6558, 0.9487], ["O", 0.8308, 0.8655, 0.3275], ["O", 0.7005, 0.0052, 0.8034], ["Y", 0.6326, 0.8982, 0.6511], ["Al", 0.943, 0.922, 0.4183], ["O", 0.4887, 0.9005, 0.1046], ["O", 0.4222, 0.0751, 0.8468], ["Al", 0.5274, 0.0725, 0.4776], ["Al", 0.0936, 0.334, 0.4382], ["Al", 0.8249, 0.0987, 0.1477], ["O", 0.0666, 0.8723, 0.3463], ["O", 0.0186, 0.5347, 0.2073], ["O", 0.3637, 0.6046, 0.8377], ["O", 0.6242, 0.2545, 0.7096], ["O", 0.4649, 0.9423, 0.5476], ["O", 0.1849, 0.651, 0.3453], ["Al", 0.8806, 0.2363, 0.9481], ["Y", 0.7394, 0.4061, 0.682], ["Al", 0.7958, 0.1289, 0.4338], ["Y", 0.0365, 0.2619, 0.7491], ["O", 0.2445, 0.801, 0.5347], ["O", 0.9928, 0.339, 0.9294], ["O", 0.4171, 0.6604, 0.6247], ["Y", 0.0101, 0.5106, 0.0077], ["O", 0.7398, 0.7725, 0.7854], ["O", 0.9922, 0.4538, 0.4565], ["O", 0.9257, 0.838, 0.5453], ["O", 0.8691, 0.6375, 0.3759], ["O", 0.4566, 0.1947, 0.5343], ["Al", 0.923, 0.5006, 0.3258], ["Al", 0.0807, 0.0669, 0.0561], ["Al", 0.3729, 0.7469, 0.7527], ["Y", 0.8618, 0.9152, 0.9196], ["O", 0.9358, 0.0905, 0.9666], ["O", 0.6822, 0.0393, 0.5065], ["O", 0.1149, 0.937, 0.973], ["O", 0.2401, 0.1892, 0.7164], ["O", 0.8625, 0.6222, 0.6228], ["O", 0.6443, 0.4715, 0.5014], ["Al", 0.7595, 0.3775, 0.1502], ["Al", 0.1933, 0.7965, 0.3011], ["O", 0.1016, 0.0175, 0.6823], ["O", 0.6081, 0.3625, 0.1064], ["Al", 0.5084, 0.2809, 0.1978], ["Y", 0.6584, 0.9287, 0.268], ["Y", 0.2571, 0.6041, 0.5126], ["Y", 0.4135, 0.3602, 0.4437], ["O", 0.2559, 0.8358, 0.7794], ["Y", 0.2357, 0.0218, 0.8343], ["O", 0.0651, 0.263, 0.3087], ["O", 0.5964, 0.7358, 0.2808]]}, "structure_after_r2scan": {"lattice_angstrom": [[11.236, 0.108, 0.172], [0.108, 11.587, -0.201], [0.172, -0.201, 11.352]], "sites_fractional": [["O", 0.7472, 0.1143, 0.2863], ["Al", 0.6966, 0.358, 0.4027], ["O", 0.6009, 0.5659, 0.7396], ["O", 0.6976, 0.4166, 0.8811], ["Al", 0.0939, 0.7878, 0.0135], ["O", 0.875, 0.5846, 0.8729], ["Al", 0.8258, 0.7223, 0.5102], ["O", 0.0967, 0.2404, 0.5485], ["O", 0.4034, 0.4155, 0.6448], ["Al", 0.3304, 0.9126, 0.4751], ["O", 0.2575, 0.0474, 0.4687], ["Y", 0.9533, 0.7432, 0.2306], ["O", 0.775, 0.2698, 0.4939], ["Y", 0.3039, 0.2782, 0.0304], ["O", 0.1414, 0.7768, 0.1585], ["O", 0.9731, 0.8031, 0.801], ["O", 0.8596, 0.2084, 0.7995], ["Y", 0.3626, 0.0176, 0.2188], ["Al", 0.2768, 0.5814, 0.9709], ["O", 0.2261, 0.4151, 0.4251], ["O", 0.1766, 0.0649, 0.2075], ["Al", 0.0494, 0.1135, 0.2987], ["Al", 0.5916, 0.3312, 0.9481], ["O", 0.4432, 0.3379, 0.9069], ["Y", 0.2526, 0.5079, 0.2336], ["O", 0.651, 0.1909, 0.937], ["O", 0.7351, 0.9915, 0.0787], ["O", 0.3533, 0.6176, 0.0996], ["Al", 0.8749, 0.6928, 0.7713], ["Al", 0.7143, 0.1588, 0.7954], ["O", 0.9326, 0.4129, 0.6782], ["O", 0.9422, 0.0724, 0.423], ["Y", 0.5681, 0.6377, 0.4343], ["O", 0.5085, 0.8042, 0.7978], ["O", 0.2141, 0.4515, 0.0277], ["Y", 0.5546, 0.0324, 0.9697], ["O", 0.4612, 0.1587, 0.1105], ["Y", 0.0934, 0.8298, 0.6506], ["O", 0.3306, 0.8618, 0.3213], ["Al", 0.9815, 0.5267, 0.5946], ["O", 0.1841, 0.1465, 0.9857], ["Al", 0.4499, 0.5388, 0.7162], ["Al", 0.1837, 0.1187, 0.5859], ["O", 0.9659, 0.0591, 0.1801], ["O", 0.8298, 0.2471, 0.0905], ["O", 0.794, 0.4118, 0.2919], ["O", 0.3642, 0.3451, 0.2111], ["Y", 0.5067, 0.7193, 0.1156], ["Al", 0.6149, 0.6956, 0.8247], ["O", 0.9351, 0.7881, 0.0465], ["O", 0.0993, 0.6156, 0.6248], ["O", 0.676, 0.7584, 0.5349], ["O", 0.5716, 0.3036, 0.3316], ["Al", 0.7479, 0.5419, 0.9509], ["Y", 0.4291, 0.2374, 0.7274], ["O", 0.6337, 0.651, 0.9714], ["O", 0.5081, 0.0365, 0.3346], ["O", 0.4125, 0.5464, 0.3823], ["O", 0.8158, 0.4969, 0.0765], ["O", 0.1387, 0.6517, 0.9514], ["O", 0.8272, 0.8693, 0.324], ["O", 0.7043, 0.0078, 0.8043], ["Y", 0.6314, 0.9006, 0.6551], ["Al", 0.9337, 0.9211, 0.4215], ["O", 0.4933, 0.9061, 0.105], ["O", 0.4209, 0.0769, 0.8435], ["Al", 0.5249, 0.0703, 0.4831], ["Al", 0.0944, 0.3357, 0.4326], ["Al", 0.8214, 0.1027, 0.1481], ["O", 0.0619, 0.8615, 0.358], ["O", 0.0134, 0.5376, 0.2056], ["O", 0.365, 0.6093, 0.8397], ["O", 0.6299, 0.25, 0.7116], ["O", 0.4658, 0.9426, 0.5508], ["O", 0.1874, 0.6512, 0.3433], ["Al", 0.9051, 0.2254, 0.9505], ["Y", 0.7291, 0.4061, 0.6739], ["Al", 0.7887, 0.129, 0.4351], ["Y", 0.0338, 0.2706, 0.7356], ["O", 0.2472, 0.8007, 0.5288], ["O", 0.0075, 0.334, 0.9254], ["O", 0.4132, 0.658, 0.6254], ["Y", 0.0126, 0.5079, 0.0062], ["O", 0.7415, 0.7752, 0.7919], ["O", 0.989, 0.4552, 0.4523], ["O", 0.9105, 0.844, 0.55], ["O", 0.8595, 0.6384, 0.3799], ["O", 0.4546, 0.1967, 0.536], ["Al", 0.9184, 0.5033, 0.3256], ["Al", 0.0872, 0.0546, 0.067], ["Al", 0.3704, 0.7473, 0.7546], ["Y", 0.8611, 0.917, 0.9212], ["O", 0.9504, 0.0813, 0.9669], ["O", 0.681, 0.042, 0.512], ["O", 0.1298, 0.9285, 0.9795], ["O", 0.2367, 0.1921, 0.7192], ["O", 0.8604, 0.626, 0.6263], ["O", 0.6401, 0.4691, 0.4982], ["Al", 0.7604, 0.3773, 0.1441], ["Al", 0.1935, 0.7939, 0.3019], ["O", 0.1057, 0.02, 0.6752], ["O", 0.6081, 0.3626, 0.105], ["Al", 0.5077, 0.2825, 0.195], ["Y", 0.6573, 0.9292, 0.2589], ["Y", 0.2572, 0.6084, 0.5093], ["Y", 0.4151, 0.3634, 0.4508], ["O", 0.2518, 0.8391, 0.7729], ["Y", 0.2337, 0.0234, 0.8332], ["O", 0.0583, 0.2616, 0.3064], ["O", 0.5977, 0.7381, 0.2736]]}, "run_times": ["r²SCAN and HSE06 on the channel's crystal in our DFT code (8 atoms): 26 s on 16 vCPUs (Intel Xeon).", "melt, quench and vibrations of the glass with PET-MAD, 6 runs (110 atoms): 780 to 2,327 s each on 4 vCPUs (AMD EPYC, Intel Xeon).", "r²SCAN relaxation of the glass in our DFT code, 6 runs (110 atoms): 88 to 298 s each on 16 vCPUs (AMD EPYC, Intel Xeon).", "levels of the glass in our DFT code, once with HSE06 and twice with dielectric-dependent PBE0, 6 runs (110 atoms): 151 to 569 s each on 16 vCPUs (AMD EPYC).", "melt and quench of the insulator on the channel with PET-MAD, 10 runs (229 atoms): 846 to 1,497 s each on 16 vCPUs (AMD EPYC, Intel Xeon).", "r²SCAN relaxation of the stack in our DFT code, 10 runs (229 atoms): 102 to 532 s each on 16 vCPUs (AMD EPYC, Intel Xeon)."]}